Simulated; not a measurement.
{"material": "amorphous Mg₂Y₂O₅ on InGaAs₂", "family": "amorphous insulators on silicon, germanium and other cubic channels", "design": {"channel": "InGaAs2", "host": "Y", "guest": "Mg", "share": 0.5, "nitrogen": 0}, "what": "one periodic stack of amorphous Mg₂Y₂O₅ and InGaAs₂(001), with two interfaces", "formula": "Ga24In24Mg34Y34As40O97", "method": "A stack is periodic, with two abrupt interfaces on InGaAs₂(001), and has no native oxide, interlayer, hydrogen or fixed charge. Both of the channel's faces end in Ga and In. The insulator has just enough extra anions to take the electrons of the faces' cut bonds. The channel is an unstrained, ordered cell of eight atoms, and not a random alloy. The insulator was melted and quenched between the faces by the learned potential PET-MAD, with every mass set to 25 u, under restraints that keep the channel whole, its back bonds free of anions, the anions apart and the film unpolarised. Then r²SCAN relaxed it for up to about eight steps at one k-point, with the channel's inner planes held, and lined up the two sides by the potentials at their atoms. The insulator's edges are medians over 6 cells of the glass alone, which PET-MAD quenched and r²SCAN relaxed. They are from PBE0 with 1/ε∞ of exact exchange, in one snapshot of PET-MAD's zero-point and 300 K vibrations. The channel's edges are HSE06's at r²SCAN's lattice, with the valence edge raised as spin–orbit coupling raises r²SCAN's. The code is our DFT code, but for the channel's lattice and spin–orbit shift and the glass's ε∞, which are VASP's.", "check_against_measurements": {"summary": "This method failed its check, against internal photoemission from one group on 12 channels and photoemission from seven groups on silicon. Between channels, a change in the insulator's conduction edge over the channel's valence edge was 0.68 eV off (root mean square), where 0.5 was allowed and predicting no change gives 0.70. A change of insulator was 0.69 eV off for electrons, against 0.64, and 0.87 for holes, against 0.92. Without silica, both were about twice as far off as predicting no change. Against internal photoemission, the conduction edges of insulators other than silica lay 0.5 eV too low on silicon, on average, and 0.5 eV too high on germanium. Barriers for holes were 0.7 eV too high on average, and Al₂O₃'s and HfO₂'s on silicon 0.9 to 2.3 eV too high. Nine of the alloy channels weren't compared, SiGe among them. The channel's gap, which the barrier for electrons subtracts, is unchecked, as are the density, the permittivity and the bonds.", "properties": {}}, "caveats": ["The potential feels no long-range field, and it sets where the ions near the interface end up, and so the interface's dipole. Melting eight pairs again in r²SCAN moved their mean barriers by up to 0.7 eV, and the standard errors leave that out.", "A stack has a gap if r²SCAN gives it over 0.3 eV at its one k-point. The others are averaged in, and the mean is unsound if they are the majority.", "By our own rule, a cell is partly crystallised if its cations' strongest Bragg peak is over half a perfect crystal's. Glassy ones have 0.15 to 0.4 of it, and some lie between.", "The hybrid's gaps of these glasses can miss those of real films by about 2 eV either way. Silica's is 9.9 eV against a measured 8.9 (Afanas'ev and Stesmans, 2000)."], "this_stack": {"electron_barrier_ev": 2.473, "hole_barrier_ev": 2.672, "r2scan_gap_at_one_k_point_ev": 1.433}, "mean_of_all_stacks": {"electron_barrier_ev": 2.428, "hole_barrier_ev": 2.721, "percent_with_a_gap": 100.0}, "partly_crystallised": false, "strongest_bragg_peak_of_the_cations": 0.15, "mean_atom_of_the_channel_faces": {"bonds_to_insulator_anions": 2.188, "bonds_to_insulator_cations": 0.438, "bonds_along_the_face": 0.0, "share_with_under_four_bonds": 0.062}, "largest_force_left_ev_angstrom": 0.209, "quench_ps": 14.1, "structure_from_learned_potential": {"lattice_angstrom": [[11.782, 0.0, 0.0], [0.0, 11.782, 0.0], [0.0, 0.0, 32.776]], "sites_fractional": [["Ga", 0.0198, 0.9866, 0.4572], ["In", 0.3063, 0.2768, 0.4439], ["Ga", 0.0137, 0.4963, 0.4496], ["In", 0.2815, 0.7517, 0.4575], ["Ga", 0.4809, 0.9769, 0.4422], ["In", 0.789, 0.3002, 0.4482], ["Ga", 0.4916, 0.5183, 0.4563], ["In", 0.7573, 0.7579, 0.4537], ["As", 0.1274, 0.3689, 0.4072], ["As", 0.3915, 0.1223, 0.3981], ["As", 0.1297, 0.8667, 0.4103], ["As", 0.3893, 0.6296, 0.4043], ["As", 0.6183, 0.3898, 0.4089], ["As", 0.8968, 0.1254, 0.4113], ["As", 0.6203, 0.8659, 0.4028], ["As", 0.8944, 0.631, 0.406], ["Ga", 0.005, 0.2501, 0.3607], ["In", 0.2459, 0.9978, 0.3594], ["Ga", 0.0038, 0.7535, 0.3604], ["In", 0.2514, 0.5025, 0.3602], ["Ga", 0.5095, 0.2568, 0.3592], ["In", 0.7555, 0.0047, 0.3608], ["Ga", 0.5014, 0.7489, 0.3577], ["In", 0.7536, 0.5069, 0.3607], ["As", 0.1151, 0.125, 0.3145], ["As", 0.385, 0.375, 0.3145], ["As", 0.1151, 0.625, 0.3145], ["As", 0.385, 0.875, 0.3145], ["As", 0.6151, 0.125, 0.3145], ["As", 0.885, 0.375, 0.3145], ["As", 0.6151, 0.625, 0.3145], ["As", 0.885, 0.875, 0.3145], ["Ga", 0.0, 0.0, 0.2696], ["In", 0.25, 0.25, 0.2696], ["Ga", 0.0, 0.5, 0.2696], ["In", 0.25, 0.75, 0.2696], ["Ga", 0.5, 0.0, 0.2696], ["In", 0.75, 0.25, 0.2696], ["Ga", 0.5, 0.5, 0.2696], ["In", 0.75, 0.75, 0.2696], ["As", 0.1151, 0.375, 0.2247], ["As", 0.385, 0.125, 0.2247], ["As", 0.1151, 0.875, 0.2247], ["As", 0.385, 0.625, 0.2247], ["As", 0.6151, 0.375, 0.2247], ["As", 0.885, 0.125, 0.2247], ["As", 0.6151, 0.875, 0.2247], ["As", 0.885, 0.625, 0.2247], ["Ga", 0.0, 0.25, 0.1797], ["In", 0.25, 0.0, 0.1797], ["Ga", 0.0, 0.75, 0.1797], ["In", 0.25, 0.5, 0.1797], ["Ga", 0.5, 0.25, 0.1797], ["In", 0.75, 0.0, 0.1797], ["Ga", 0.5, 0.75, 0.1797], ["In", 0.75, 0.5, 0.1797], ["As", 0.1151, 0.125, 0.1348], ["As", 0.385, 0.375, 0.1348], ["As", 0.1151, 0.625, 0.1348], ["As", 0.385, 0.875, 0.1348], ["As", 0.6151, 0.125, 0.1348], ["As", 0.885, 0.375, 0.1348], ["As", 0.6151, 0.625, 0.1348], ["As", 0.885, 0.875, 0.1348], ["Ga", 0.9989, 0.002, 0.0886], ["In", 0.2461, 0.253, 0.0903], ["Ga", 0.9973, 0.5069, 0.0914], ["In", 0.2375, 0.7633, 0.0865], ["Ga", 0.4977, 0.0019, 0.0894], ["In", 0.7375, 0.2607, 0.0888], ["Ga", 0.4996, 0.5022, 0.0908], ["In", 0.7451, 0.7552, 0.0901], ["As", 0.1249, 0.3992, 0.0474], ["As", 0.3653, 0.1182, 0.0444], ["As", 0.0954, 0.8798, 0.034], ["As", 0.3894, 0.6394, 0.0458], ["As", 0.5978, 0.3802, 0.042], ["As", 0.8906, 0.1444, 0.0465], ["As", 0.6167, 0.8828, 0.0447], ["As", 0.8815, 0.6279, 0.0445], ["Ga", 0.0131, 0.2743, 0.0056], ["In", 0.2025, 0.0425, 0.9921], ["Ga", 0.9538, 0.7602, 0.9893], ["In", 0.2901, 0.4895, 0.0013], ["Ga", 0.4622, 0.253, 0.9984], ["In", 0.7777, 0.9985, 0.0049], ["Ga", 0.5035, 0.7336, 0.9915], ["In", 0.75, 0.5034, 0.0], ["O", 0.6918, 0.076, 0.7321], ["O", 0.0627, 0.9986, 0.5946], ["Y", 0.7006, 0.0242, 0.7967], ["O", 0.3893, 0.5547, 0.6695], ["Mg", 0.1056, 0.0197, 0.8902], ["Mg", 0.1135, 0.9061, 0.5471], ["O", 0.9679, 0.5416, 0.5686], ["Y", 0.799, 0.2548, 0.922], ["Mg", 0.5794, 0.9534, 0.5985], ["O", 0.0879, 0.0416, 0.5063], ["O", 0.0531, 0.2597, 0.5764], ["O", 0.1172, 0.1908, 0.9767], ["O", 0.21, 0.3586, 0.72], ["O", 0.5448, 0.1441, 0.802], ["Y", 0.597, 0.4873, 0.9181], ["Mg", 0.2703, 0.1557, 0.8332], ["Y", 0.9288, 0.1816, 0.8316], ["Y", 0.2382, 0.9636, 0.7233], ["Y", 0.2991, 0.5219, 0.7281], ["O", 0.4537, 0.0235, 0.6321], ["O", 0.067, 0.9948, 0.7396], ["Mg", 0.0407, 0.7227, 0.8614], ["Mg", 0.0627, 0.2432, 0.9224], ["Y", 0.933, 0.3785, 0.6028], ["Mg", 0.862, 0.035, 0.6154], ["Mg", 0.3093, 0.3642, 0.9127], ["Mg", 0.3849, 0.8493, 0.5332], ["Mg", 0.9707, 0.717, 0.4928], ["Mg", 0.8542, 0.8723, 0.5401], ["O", 0.7131, 0.3833, 0.957], ["Y", 0.8454, 0.9613, 0.8982], ["Mg", 0.3744, 0.1025, 0.9169], ["O", 0.8567, 0.6445, 0.6476], ["O", 0.3721, 0.3572, 0.9703], ["O", 0.6189, 0.3276, 0.6276], ["Mg", 0.7054, 0.778, 0.9443], ["O", 0.0767, 0.7152, 0.6219], ["Mg", 0.0914, 0.6841, 0.7542], ["O", 0.5595, 0.8442, 0.9581], ["O", 0.9911, 0.7502, 0.8017], ["O", 0.972, 0.5682, 0.871], ["O", 0.7369, 0.2095, 0.4986], ["O", 0.4628, 0.3946, 0.7288], ["O", 0.3011, 0.4777, 0.5588], ["Y", 0.5581, 0.9965, 0.6892], ["Y", 0.8958, 0.3276, 0.7393], ["O", 0.1994, 0.8257, 0.7711], ["Y", 0.8327, 0.7018, 0.7707], ["Mg", 0.4522, 0.9075, 0.8573], ["O", 0.8123, 0.6559, 0.5058], ["Mg", 0.0022, 0.115, 0.5549], ["Y", 0.2962, 0.7132, 0.8098], ["Y", 0.0476, 0.5074, 0.9296], ["O", 0.6095, 0.5729, 0.688], ["Mg", 0.2288, 0.7201, 0.6501], ["O", 0.4934, 0.1526, 0.9578], ["O", 0.7912, 0.8345, 0.7264], ["Y", 0.2768, 0.0072, 0.6176], ["O", 0.7488, 0.0901, 0.8599], ["O", 0.422, 0.6545, 0.7634], ["O", 0.7023, 0.0245, 0.64], ["Y", 0.0599, 0.9323, 0.8032], ["O", 0.2241, 0.5418, 0.9462], ["Mg", 0.5741, 0.0096, 0.949], ["O", 0.1444, 0.3679, 0.8942], ["O", 0.5861, 0.8279, 0.6586], ["Y", 0.5743, 0.5433, 0.759], ["Mg", 0.5186, 0.426, 0.6716], ["O", 0.5795, 0.0953, 0.5641], ["O", 0.6906, 0.5682, 0.8672], ["O", 0.6493, 0.3243, 0.8836], ["Mg", 0.4071, 0.6083, 0.5485], ["O", 0.7705, 0.5132, 0.7669], ["O", 0.0143, 0.8901, 0.873], ["O", 0.8821, 0.3283, 0.8686], ["O", 0.531, 0.602, 0.5016], ["O", 0.7167, 0.3522, 0.7108], ["O", 0.3461, 0.2025, 0.5004], ["O", 0.528, 0.1878, 0.6903], ["O", 0.1773, 0.6454, 0.7011], ["Y", 0.7715, 0.8107, 0.6582], ["Mg", 0.6145, 0.4289, 0.5787], ["O", 0.2299, 0.0352, 0.9292], ["Y", 0.1501, 0.5982, 0.558], ["Y", 0.731, 0.2085, 0.6682], ["O", 0.9144, 0.9308, 0.6587], ["O", 0.5121, 0.8154, 0.57], ["Mg", 0.4146, 0.3724, 0.8349], ["O", 0.5598, 0.9099, 0.8103], ["Mg", 0.1759, 0.2631, 0.7673], ["Y", 0.6032, 0.2635, 0.7541], ["O", 0.5046, 0.0144, 0.8962], ["O", 0.9215, 0.4155, 0.6701], ["O", 0.2959, 0.1335, 0.7585], ["O", 0.8929, 0.1817, 0.7034], ["Y", 0.785, 0.5269, 0.6937], ["O", 0.9632, 0.1191, 0.9029], ["Y", 0.7434, 0.0291, 0.4847], ["O", 0.8453, 0.2053, 0.6136], ["O", 0.446, 0.7396, 0.8582], ["Y", 0.4956, 0.6794, 0.6375], ["O", 0.3845, 0.4148, 0.4725], ["O", 0.7817, 0.2589, 0.7895], ["O", 0.2973, 0.175, 0.582], ["O", 0.271, 0.9496, 0.5534], ["O", 0.4369, 0.9292, 0.7362], ["Mg", 0.3705, 0.3546, 0.5288], ["O", 0.7745, 0.4014, 0.5623], ["O", 0.3326, 0.9977, 0.8329], ["O", 0.7503, 0.7948, 0.8862], ["O", 0.1408, 0.4619, 0.6244], ["O", 0.8429, 0.8619, 0.9684], ["Mg", 0.4271, 0.0308, 0.7853], ["O", 0.0265, 0.3156, 0.7898], ["O", 0.5565, 0.58, 0.5863], ["O", 0.5697, 0.0662, 0.4736], ["O", 0.9753, 0.6749, 0.9438], ["O", 0.7258, 0.6153, 0.9495], ["O", 0.0053, 0.7839, 0.545], ["Y", 0.1879, 0.2735, 0.6225], ["Mg", 0.0569, 0.8807, 0.6381], ["Y", 0.3487, 0.2432, 0.7041], ["O", 0.7838, 0.7927, 0.5869], ["O", 0.38, 0.2315, 0.877], ["O", 0.4117, 0.4746, 0.8838], ["Mg", 0.8592, 0.5014, 0.5243], ["Y", 0.6487, 0.7105, 0.5443], ["O", 0.1891, 0.5705, 0.7857], ["Mg", 0.5125, 0.1693, 0.5143], ["Mg", 0.6233, 0.7224, 0.848], ["Y", 0.7446, 0.4137, 0.831], ["Y", 0.0347, 0.5732, 0.6672], ["O", 0.2141, 0.8814, 0.6624], ["O", 0.3671, 0.3391, 0.641], ["Y", 0.4751, 0.2069, 0.6103], ["O", 0.2364, 0.1326, 0.6667], ["O", 0.0752, 0.5896, 0.4891], ["O", 0.9587, 0.3449, 0.9569], ["O", 0.9, 0.4143, 0.4756], ["Y", 0.1144, 0.4441, 0.8301], ["O", 0.4819, 0.6205, 0.9529], ["Mg", 0.9235, 0.6911, 0.5921], ["O", 0.9049, 0.8858, 0.476], ["O", 0.6459, 0.7019, 0.788], ["Y", 0.7258, 0.2129, 0.5631], ["O", 0.32, 0.6661, 0.6041], ["Y", 0.8912, 0.006, 0.7221], ["Y", 0.5673, 0.1675, 0.8673], ["O", 0.5627, 0.3995, 0.8045], ["O", 0.2868, 0.7104, 0.5198], ["O", 0.1085, 0.1025, 0.836], ["O", 0.2608, 0.3302, 0.814], ["Y", 0.3472, 0.6353, 0.9053], ["Mg", 0.8264, 0.6351, 0.8977], ["Mg", 0.5224, 0.8011, 0.7663], ["O", 0.9485, 0.6136, 0.7272], ["O", 0.5219, 0.3104, 0.5503], ["Mg", 0.25, 0.0991, 0.5286], ["O", 0.8443, 0.0424, 0.5501], ["O", 0.2007, 0.672, 0.8657], ["O", 0.3876, 0.891, 0.4742], ["Mg", 0.3102, 0.4942, 0.621], ["O", 0.7015, 0.8592, 0.5064], ["O", 0.8888, 0.0125, 0.7945], ["O", 0.735, 0.0639, 0.9463]]}, "structure_after_r2scan": {"lattice_angstrom": [[11.782, 0.0, 0.0], [0.0, 11.782, 0.0], [0.0, 0.0, 32.776]], "sites_fractional": [["Ga", 0.0065, 0.9848, 0.4568], ["In", 0.2956, 0.2703, 0.4466], ["Ga", 0.0097, 0.4939, 0.4474], ["In", 0.277, 0.7505, 0.4556], ["Ga", 0.4793, 0.9807, 0.4422], ["In", 0.7906, 0.2909, 0.4481], ["Ga", 0.4881, 0.5131, 0.4564], ["In", 0.7497, 0.7527, 0.4528], ["As", 0.1248, 0.3654, 0.4066], ["As", 0.3884, 0.1244, 0.3989], ["As", 0.1234, 0.8659, 0.4105], ["As", 0.3894, 0.6272, 0.4041], ["As", 0.6178, 0.3836, 0.4102], ["As", 0.8962, 0.1233, 0.409], ["As", 0.618, 0.8677, 0.4026], ["As", 0.8902, 0.6297, 0.4048], ["Ga", 0.0041, 0.2486, 0.3599], ["In", 0.2446, 0.9963, 0.3602], ["Ga", 0.0022, 0.7526, 0.3603], ["In", 0.2505, 0.5007, 0.3605], ["Ga", 0.5085, 0.2558, 0.3599], ["In", 0.7546, 0.0037, 0.3606], ["Ga", 0.5, 0.7487, 0.3579], ["In", 0.7497, 0.5022, 0.361], ["As", 0.1151, 0.125, 0.3145], ["As", 0.385, 0.375, 0.3145], ["As", 0.1151, 0.625, 0.3145], ["As", 0.385, 0.875, 0.3145], ["As", 0.6151, 0.125, 0.3145], ["As", 0.885, 0.375, 0.3145], ["As", 0.6151, 0.625, 0.3145], ["As", 0.885, 0.875, 0.3145], ["Ga", 0.0, 0.0, 0.2696], ["In", 0.25, 0.25, 0.2696], ["Ga", 0.0, 0.5, 0.2696], ["In", 0.25, 0.75, 0.2696], ["Ga", 0.5, 0.0, 0.2696], ["In", 0.75, 0.25, 0.2696], ["Ga", 0.5, 0.5, 0.2696], ["In", 0.75, 0.75, 0.2696], ["As", 0.1151, 0.375, 0.2247], ["As", 0.385, 0.125, 0.2247], ["As", 0.1151, 0.875, 0.2247], ["As", 0.385, 0.625, 0.2247], ["As", 0.6151, 0.375, 0.2247], ["As", 0.885, 0.125, 0.2247], ["As", 0.6151, 0.875, 0.2247], ["As", 0.885, 0.625, 0.2247], ["Ga", 0.0, 0.25, 0.1797], ["In", 0.25, 0.0, 0.1797], ["Ga", 0.0, 0.75, 0.1797], ["In", 0.25, 0.5, 0.1797], ["Ga", 0.5, 0.25, 0.1797], ["In", 0.75, 0.0, 0.1797], ["Ga", 0.5, 0.75, 0.1797], ["In", 0.75, 0.5, 0.1797], ["As", 0.1151, 0.125, 0.1348], ["As", 0.385, 0.375, 0.1348], ["As", 0.1151, 0.625, 0.1348], ["As", 0.385, 0.875, 0.1348], ["As", 0.6151, 0.125, 0.1348], ["As", 0.885, 0.375, 0.1348], ["As", 0.6151, 0.625, 0.1348], ["As", 0.885, 0.875, 0.1348], ["Ga", 0.0006, 0.9965, 0.0879], ["In", 0.2449, 0.2541, 0.0895], ["Ga", 0.0025, 0.5015, 0.0907], ["In", 0.2415, 0.7583, 0.0854], ["Ga", 0.4992, 0.0015, 0.0893], ["In", 0.7421, 0.2541, 0.0885], ["Ga", 0.4997, 0.4972, 0.0899], ["In", 0.7401, 0.7603, 0.0898], ["As", 0.1284, 0.3985, 0.0444], ["As", 0.3538, 0.1043, 0.0454], ["As", 0.0878, 0.8627, 0.0339], ["As", 0.3932, 0.6305, 0.0456], ["As", 0.5866, 0.3566, 0.0425], ["As", 0.8923, 0.1351, 0.0452], ["As", 0.6075, 0.8814, 0.0433], ["As", 0.8707, 0.6163, 0.0481], ["Ga", 0.0203, 0.2611, 0.0062], ["In", 0.1948, 0.022, 0.9913], ["Ga", 0.9276, 0.7335, 0.9897], ["In", 0.2954, 0.4916, 0.9943], ["Ga", 0.438, 0.2294, 0.9951], ["In", 0.77, 0.9906, 0.005], ["Ga", 0.5076, 0.689, 0.9856], ["In", 0.7308, 0.4927, 0.0065], ["O", 0.682, 0.0507, 0.736], ["O", 0.0611, 0.9822, 0.5935], ["Y", 0.6895, 0.9849, 0.7981], ["O", 0.3748, 0.5376, 0.668], ["Mg", 0.0939, 0.991, 0.8876], ["Mg", 0.1091, 0.9004, 0.5436], ["O", 0.9654, 0.5277, 0.5646], ["Y", 0.7874, 0.2423, 0.9272], ["Mg", 0.5653, 0.9361, 0.5993], ["O", 0.0662, 0.0358, 0.5066], ["O", 0.066, 0.231, 0.5739], ["O", 0.123, 0.1768, 0.9766], ["O", 0.1958, 0.329, 0.7174], ["O", 0.5376, 0.1095, 0.8031], ["Y", 0.5683, 0.4592, 0.9219], ["Mg", 0.2585, 0.1242, 0.8282], ["Y", 0.9144, 0.1585, 0.8324], ["Y", 0.2269, 0.9466, 0.7215], ["Y", 0.2843, 0.496, 0.7257], ["O", 0.4439, 0.0045, 0.634], ["O", 0.0543, 0.9759, 0.7373], ["Mg", 0.0233, 0.6942, 0.8546], ["Mg", 0.0548, 0.2165, 0.923], ["Y", 0.9387, 0.3571, 0.595], ["Mg", 0.8327, 0.0131, 0.6126], ["Mg", 0.2991, 0.3254, 0.9094], ["Mg", 0.3768, 0.8551, 0.5299], ["Mg", 0.9668, 0.7113, 0.4887], ["Mg", 0.8467, 0.8541, 0.5376], ["O", 0.725, 0.3995, 0.9535], ["Y", 0.8354, 0.9396, 0.8997], ["Mg", 0.3579, 0.0673, 0.9115], ["O", 0.8432, 0.6234, 0.643], ["O", 0.3681, 0.3449, 0.9659], ["O", 0.6111, 0.3266, 0.6305], ["Mg", 0.6925, 0.7643, 0.9467], ["O", 0.0612, 0.6982, 0.6208], ["Mg", 0.0776, 0.6593, 0.7505], ["O", 0.5385, 0.819, 0.9561], ["O", 0.9755, 0.7236, 0.7965], ["O", 0.951, 0.5467, 0.8697], ["O", 0.7652, 0.1956, 0.4994], ["O", 0.447, 0.3748, 0.7302], ["O", 0.2948, 0.4795, 0.5572], ["Y", 0.5538, 0.9805, 0.6897], ["Y", 0.8763, 0.3284, 0.7461], ["O", 0.1848, 0.8016, 0.768], ["Y", 0.8176, 0.6695, 0.7682], ["Mg", 0.4378, 0.8756, 0.8582], ["O", 0.8079, 0.6521, 0.5056], ["Mg", 0.979, 0.0972, 0.5574], ["Y", 0.2837, 0.6888, 0.8056], ["Y", 0.0244, 0.4818, 0.9292], ["O", 0.5941, 0.5601, 0.6897], ["Mg", 0.2108, 0.7024, 0.65], ["O", 0.4673, 0.1266, 0.9551], ["O", 0.78, 0.8121, 0.7259], ["Y", 0.2694, 0.9867, 0.6172], ["O", 0.7397, 0.0588, 0.8588], ["O", 0.412, 0.6257, 0.7624], ["O", 0.6882, 0.0298, 0.6418], ["Y", 0.0456, 0.9092, 0.7999], ["O", 0.1891, 0.5438, 0.9473], ["Mg", 0.5552, 0.9843, 0.9503], ["O", 0.1332, 0.346, 0.895], ["O", 0.5838, 0.8171, 0.6535], ["Y", 0.5666, 0.5101, 0.7597], ["Mg", 0.4984, 0.4107, 0.6726], ["O", 0.5665, 0.0813, 0.5659], ["O", 0.6684, 0.5462, 0.8744], ["O", 0.6305, 0.2982, 0.8898], ["Mg", 0.3984, 0.6161, 0.5502], ["O", 0.7621, 0.4828, 0.7746], ["O", 0.0012, 0.8599, 0.8705], ["O", 0.8642, 0.3013, 0.8719], ["O", 0.5241, 0.5949, 0.5023], ["O", 0.7005, 0.3404, 0.7137], ["O", 0.3197, 0.2055, 0.5055], ["O", 0.5208, 0.1697, 0.6915], ["O", 0.1573, 0.618, 0.6982], ["Y", 0.766, 0.7881, 0.6582], ["Mg", 0.6058, 0.4215, 0.5801], ["O", 0.2145, 0.0063, 0.9281], ["Y", 0.1427, 0.6002, 0.5533], ["Y", 0.7369, 0.2096, 0.6655], ["O", 0.8986, 0.9181, 0.6569], ["O", 0.4972, 0.8034, 0.567], ["Mg", 0.4018, 0.342, 0.8333], ["O", 0.5439, 0.8729, 0.811], ["Mg", 0.1558, 0.2436, 0.7669], ["Y", 0.6015, 0.2301, 0.7559], ["O", 0.4955, 0.9855, 0.8951], ["O", 0.896, 0.3882, 0.6597], ["O", 0.285, 0.1093, 0.7624], ["O", 0.879, 0.1773, 0.7081], ["Y", 0.7657, 0.501, 0.6845], ["O", 0.9563, 0.0908, 0.9033], ["Y", 0.7318, 0.0178, 0.4863], ["O", 0.8425, 0.187, 0.6064], ["O", 0.4243, 0.7094, 0.8578], ["Y", 0.4824, 0.6662, 0.639], ["O", 0.3842, 0.4064, 0.4715], ["O", 0.7704, 0.2412, 0.7926], ["O", 0.295, 0.1607, 0.5894], ["O", 0.2636, 0.9565, 0.5503], ["O", 0.4295, 0.9036, 0.7354], ["Mg", 0.37, 0.3581, 0.529], ["O", 0.7642, 0.3927, 0.5604], ["O", 0.3172, 0.9645, 0.8337], ["O", 0.7371, 0.7704, 0.8882], ["O", 0.1283, 0.4337, 0.6246], ["O", 0.8327, 0.8487, 0.9685], ["Mg", 0.4183, 0.9961, 0.7868], ["O", 0.0123, 0.2998, 0.7923], ["O", 0.5477, 0.573, 0.5875], ["O", 0.5587, 0.0712, 0.4773], ["O", 0.9161, 0.6338, 0.9466], ["O", 0.6505, 0.6199, 0.9717], ["O", 0.0044, 0.772, 0.5418], ["Y", 0.1804, 0.2502, 0.6306], ["Mg", 0.0431, 0.867, 0.6363], ["Y", 0.3436, 0.2187, 0.7091], ["O", 0.7785, 0.7825, 0.5861], ["O", 0.3674, 0.1993, 0.873], ["O", 0.3902, 0.4447, 0.8815], ["Mg", 0.8479, 0.4945, 0.5223], ["Y", 0.6393, 0.7015, 0.5442], ["O", 0.1766, 0.5467, 0.7804], ["Mg", 0.477, 0.1486, 0.5206], ["Mg", 0.6046, 0.6963, 0.8487], ["Y", 0.7282, 0.3906, 0.8361], ["Y", 0.0178, 0.5471, 0.6628], ["O", 0.1988, 0.8627, 0.6618], ["O", 0.3567, 0.3211, 0.6449], ["Y", 0.4699, 0.1897, 0.6157], ["O", 0.235, 0.1028, 0.6716], ["O", 0.0764, 0.5883, 0.4853], ["O", 0.953, 0.3175, 0.9576], ["O", 0.8966, 0.4124, 0.4736], ["Y", 0.1127, 0.4298, 0.8304], ["O", 0.435, 0.5809, 0.9522], ["Mg", 0.9148, 0.6756, 0.589], ["O", 0.8931, 0.8784, 0.4737], ["O", 0.6354, 0.6716, 0.7889], ["Y", 0.7089, 0.2064, 0.5601], ["O", 0.3085, 0.6593, 0.6046], ["Y", 0.8771, 0.9965, 0.7215], ["Y", 0.562, 0.1386, 0.8684], ["O", 0.553, 0.367, 0.8061], ["O", 0.2778, 0.7145, 0.5185], ["O", 0.0948, 0.0759, 0.8336], ["O", 0.2478, 0.3105, 0.8118], ["Y", 0.3186, 0.6055, 0.9011], ["Mg", 0.8133, 0.616, 0.8957], ["Mg", 0.513, 0.7696, 0.7646], ["O", 0.9231, 0.5718, 0.723], ["O", 0.5153, 0.2978, 0.5521], ["Mg", 0.2121, 0.1191, 0.5377], ["O", 0.8271, 0.018, 0.55], ["O", 0.1777, 0.6262, 0.8578], ["O", 0.3867, 0.8868, 0.4711], ["Mg", 0.2954, 0.4785, 0.6191], ["O", 0.6886, 0.847, 0.5055], ["O", 0.8777, 0.9918, 0.7927], ["O", 0.7181, 0.0492, 0.9465]]}, "definitions": "The barrier for holes is the channel's valence edge less the insulator's, and that for electrons is the insulator's conduction edge less the channel's. By our own rule, the glass's valence edge passes over one filled level for every 20 anions, which in oxides usually puts it 0.2 to 0.7 eV under the highest, and with nitrogen can put it further. Its conduction edge passes over up to as many empty levels that are spread over fewer than ten atoms.", "run_times": ["r²SCAN and HSE06 on the channel's crystal in our DFT code (8 atoms): 279 s on 16 vCPUs (AMD EPYC).", "melt, quench and vibrations of the glass with PET-MAD, 6 runs (108 atoms): 1,428 to 1,977 s each on 4 vCPUs (AMD EPYC).", "r²SCAN relaxation of the glass in our DFT code, 6 runs (108 atoms): 84 to 479 s each on 16 vCPUs (AMD EPYC, Intel Xeon).", "levels of the glass in our DFT code, once with HSE06 and twice with dielectric-dependent PBE0, 6 runs (108 atoms): 195 to 563 s each on 16 vCPUs (AMD EPYC, Intel Xeon).", "melt and quench of the insulator on the channel with PET-MAD, 10 runs (253 atoms): 1,013 to 1,316 s each on 16 vCPUs (AMD EPYC).", "r²SCAN relaxation of the stack in our DFT code, 10 runs (253 atoms): 282 to 669 s each on 16 vCPUs (AMD EPYC, Intel Xeon)."]}